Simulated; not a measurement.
{"formula": "BaAl2Si2", "space_group": "I4/mmm", "property": "electric field gradients and quadrupole couplings", "method": {"name": "r²SCAN", "program": "dft", "known_error": "In our tests on 74 crystals, 83 quadrupole couplings of various elements lay typically 10% from the measured ones, and within 25% four times in five, though small ones can be far off."}, "notes": ["The gradients are for atoms at rest. Vzz is the tensor's principal value of largest size. A coupling is the size of eQVzz/h, for the isotope's tabulated quadrupole moment Q (Stone, IAEA, INDC(NDS)-0833, 2021).", "The remaining notes are on the crystal's structure and ground state.", "A crystal with this formula and space group has been made, but this one began from another, predicted structure, and needn't have the same arrangement of atoms."], "caution": "Some of these results are doubtful; see the notes after them.", "structure": {"cell": {"a": 4.675, "c": 10.212}, "sites": [["Ba", "2a", 0, 0, 0], ["Al", "4e", 0, 0, 0.3662], ["Si", "4d", 0, 0.5, 0.25]], "relaxed_in": "r²SCAN", "starting_structure": "a calculated one from the Alexandria database"}, "values": {"sites": {"Ba": {"Vzz_1e21_V_per_m2": -0.83, "asymmetry": 0.0, "isotope": "137Ba", "quadrupole_coupling_size_MHz": 4.76, "highest_NQR_line_MHz": 2.38}, "Al": {"Vzz_1e21_V_per_m2": -0.99, "asymmetry": 0.0, "Vzz_axis": "along c (towards a neighbouring Al)", "isotope": "27Al", "quadrupole_coupling_size_MHz": 3.52, "highest_NQR_line_MHz": 1.06}, "Si": {"Vzz_1e21_V_per_m2": -4.07, "asymmetry": 0.0}}}, "ground_state": {"method": "r²SCAN", "program": "dft", "energy_above_hull_meV_per_atom": 130, "magnetic_order": "none"}, "notes_on_the_results": {"notes": ["By Löwdin's projections, Al's p orbital along the axis of Vzz holds 0.75 electrons, and the two across it 0.67 each on average. These counts move charge from anions to cations, so they compare only between sites with like neighbours, and to about 0.03 electron. In our tests an imbalance of under 0.2 electron followed the gradient poorly.", "At Ba and Si, a coarser mesh of k-points may change the gradient by up to a quarter, or by 0.04 × 10²¹ V/m² where it is small.", "The remaining notes are on the crystal's structure and ground state.", "The crystal lies 130 meV per atom above another structure of this formula, a measured one (COD 4308097) in space group Pnma."]}, "run_times": {"this_property": ["r²SCAN single point with electric field gradients (5 atoms, 3,888 k-points): 9 s on 16 vCPUs (Intel Xeon).", "r²SCAN single point with electric field gradients (5 atoms, 1,600 k-points): 14 s on 4 vCPUs (Intel Xeon).", "r²SCAN single point (5 atoms, 864 k-points): 11 s on 4 vCPUs (Intel Xeon).", "Together these used 4.1 vCPU-minutes."]}}